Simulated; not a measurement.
{"formula": "Cs2FeCrS4", "space_group": "Fddd", "property": "magnetic ordering temperature, exchange couplings and magnons", "method": {"name": "r²SCAN linear response, with a classical Monte Carlo", "program": "The DFT code and UppASD 6.0.2"}, "notes": ["These values belong to the calculated collinear order, which may well not be the real one, and another order would have others.", "The spins are turned slightly, with all the electrons free to relax, and the energy is mapped on E = −Σ J e·e over pairs of unit vectors, so a positive J favours parallel spins.", "The Curie–Weiss temperature is much rougher than an ordering temperature, and can have the wrong sign where couplings compete.", "A coupling's neighbours are the number of such pairs that an atom of its first site has, on average.", "The remaining notes are on the crystal's structure and ground state.", "r²SCAN's large moments can open a gap in a chalcogenide or pnictide of Fe, Co or Ni that is really a metal, as FeSe is, though a real gap may also be over twice as wide.", "r²SCAN+rVV10 can choose the wrong magnetic order, or give one to a crystal that really has none."], "caution": "Some of these results are doubtful; see the notes after them.", "values": {"neel_temperature_K": null, "mean_field_temperature_K": 840, "curie_weiss_temperature_K": -803, "model_keeps_the_order": true, "magnon_bandwidth_meV": 204, "mean_spins_with_what_they_induce_μB": {"Fe": 3.97, "Cr": 1.98}, "chief_couplings": [{"pair": "Fe–Cr", "distance_Å": 2.78, "neighbours": 2, "spins": "opposed", "J_meV": -117.2}, {"pair": "Fe–Cr", "distance_Å": 7.12, "neighbours": 4, "spins": "parallel", "J_meV": 0.2}, {"pair": "Fe–Fe", "distance_Å": 5.56, "neighbours": 2, "spins": "parallel", "J_meV": -10.3}, {"pair": "Cr–Cr", "distance_Å": 5.56, "neighbours": 2, "spins": "parallel", "J_meV": -8.5}]}, "structure": {"origin_choice": 2, "cell": {"a": 5.557, "b": 13.699, "c": 24.361}, "sites": [["Cs", "16g", 0.125, 0.125, 0.4483], ["Fe", "8a", 0.125, 0.125, 0.125], ["Cr", "8b", 0.125, 0.125, 0.625], ["S", "32h", 0.1177, 0.285, 0.9251]], "relaxed_in": "r²SCAN+rVV10", "starting_structure": "a calculated one from the Alexandria database"}, "ground_state": {"method": "r²SCAN+rVV10", "program": "dft", "energy_above_hull_meV_per_atom": 12, "magnetic_order": "antiferromagnetic", "kind_of_order_is_decided_in_this_method": false}, "notes_on_the_results": {"notes": ["In this calculation it is an insulator. The moment on S (0.16 μB) counts as induced, and not as a spin. Induced moments are by Hirshfeld's partitioning.", "All of one atom's couplings add up to: Fe +215, Cr +219 meV. In such a sum each counts as positive where it favours this order. The model fades them out between 7 and 14 Å, and each sum is of the faded ones, though the chief couplings are given whole. In the model, parallel spins lie 235 meV per spin above this order, with the structure held.", "In the model this order is stable against every small turn, so no spiral, canting or other order lies lower.", "In a classical Monte Carlo (UppASD) it orders at 63 K, against 840 K in mean field. Its couplings of over a twentieth of the strongest join the spins only into chains. The Monte Carlo's figure then rests on what little holds the order together, and on the shape of the sample that was simulated, so it isn't given as a value. Whether and where the real crystal orders would also depend on quantum fluctuations and on the anisotropy, which is left out.", "The magnons are from linear spin-wave theory without anisotropy, and a softer mode lies below the long waves, so no speed is given for them.", "The response is on a k-mesh of 81 points, with a smearing of 0.05 eV.", "With the same couplings, quantum spins that all had one S would have mean-field and Curie–Weiss temperatures (S + 1)/S times as large as these classical ones. But the model's moments differ in size, and if the real spins do too, no such factor holds.", "For Cr, Mn, Fe and Ni, r²SCAN's couplings are usually too strong (judging by Alaei et al., arXiv:2504.15764). Classical spins order too low, which partly hides that in the temperature.", "The remaining notes are on the crystal's structure and ground state.", "The magnetic order is undecided, since the lowest states are too close to rank with confidence.", "The gap depends on the order: in r²SCAN+rVV10 and on the same k-points, another state, with a net moment of 2.0 μB per formula unit, has a gap that is 0.08 eV narrower."]}, "run_times": {"this_property": ["r²SCAN single point (16 atoms, 40 k-points, spin-polarised, light settings): 55 s on 4 vCPUs (Intel Xeon).", "r²SCAN single point with exchange couplings (16 atoms, 81 k-points, spin-polarised): 5.6 min on 16 vCPUs (Intel Xeon).", "UppASD, classical Heisenberg Monte Carlo temperature scan with the model's ground state and spin waves (4 spins and 208 couplings per cell, supercells of some thousands of spins): 2.4 min on 2 vCPUs (AMD EPYC).", "Together these used 98 vCPU-minutes."]}}